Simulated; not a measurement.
{"formula": "IrO3", "space_group": "R-3c", "property": "plasma frequency and Fermi velocity", "method": {"name": "r²SCAN", "program": "The DFT code and BoltzTraP2 26.3.1", "known_error": "In our tests on 28 metals, its plasma frequencies missed the measured ones by 13% in the median and were mostly too high, most of all in the magnets Fe and FeSn, at 1.7 and 2.6 times the measured."}, "notes": ["BoltzTraP2 interpolated the bands from 670 irreducible k-points. The sums over the Fermi surface are at 300 K, without spin–orbit coupling. The plasma frequency is Drude's, unscreened. All electrons are taken to have one mean free path λ, which isn't calculated. Correlations that make electrons heavier are left out."], "structure": {"cell": {"a": 4.809, "c": 12.752}, "sites": [["Ir", "6b", 0, 0, 0], ["O", "18e", 0.3435, 0, 0.25]], "relaxed_in": "r²SCAN", "starting_structure": "a calculated one from the Open Quantum Materials Database"}, "values": {"plasma_frequency_eV": 3.57, "rms_fermi_velocity_1e5_m_per_s": 3.41, "resistivity_times_mean_free_path_1e-16_ohm_m2": 14.0, "lowest_plasma_frequency_eV": 3.25, "highest_plasma_frequency_eV": 4.14, "resistivity_times_mean_free_path_along_best_axis_1e-16_ohm_m2": 10.8, "resistivity_times_mean_free_path_along_worst_axis_1e-16_ohm_m2": 16.4}, "ground_state": {"method": "r²SCAN", "program": "dft", "energy_above_hull_meV_per_atom": 110, "magnetic_order": "none"}, "notes_on_the_results": {"notes": ["The plasma frequency is 3.25 eV in the ab plane and 4.14 along c, with a root mean square of 3.57.", "The resistivity times λ is 16.4 × 10⁻¹⁶ Ω m² in the ab plane and 10.8 along c, with a harmonic mean of 14.0."]}, "run_times": {"this_property": ["r²SCAN single point with band energies (8 atoms, 8×8×8 k-mesh, bands at 111 k-points): 9 s on 4 vCPUs (AMD EPYC).", "r²SCAN single point with band energies, 4 runs (8 atoms, 8×8×8 k-mesh): from 6 s (bands at 288 k-points) to 8 s (bands at 320 k-points) on 16 vCPUs (AMD EPYC), summing to 28 s.", "BoltzTraP2, band interpolation and Boltzmann transport, 3 runs (8 atoms, 6 bands): from 6 s (111 irreducible k-points) to 7 s (670 irreducible k-points) on 4 vCPUs (AMD EPYC), summing to 19 s.", "Together these used 9.3 vCPU-minutes."]}}